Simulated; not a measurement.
{"title": "XeF₂ breaking its Xe–F bond, on bare Cu(100)", "sort": "an etchant's dissociation", "process": "chemical etching, by neutral molecules or atoms in a vacuum, with no ions, light or solvent", "equation": "the surface + XeF₂(g) → F (on 2 Cu) + XeF (on 2 Cu)", "notation": "A star marks an atom that is bound to the rest of the solid, a dot a dangling bond, and (g) one molecule or atom in the gas.", "surface": "bare Cu(100).", "molecules": ["XeF₂, xenon difluoride"], "series": [{"series": "A molecule breaks one of its bonds on a bare surface (the surface: bare Cu(100))", "what_changes": "the etchant", "here": "XeF₂"}, {"series": "A molecule breaks one of its bonds on a bare surface (the etchant: XeF₂)", "what_changes": "the surface and its site", "here": "bare Cu(100)"}], "method": {"slab": "The slab was cut from the bulk crystal, with 4 atomic layers. The lowest 2 are held at the bulk's places. For this record DFT relaxed all but the 32 held atoms of the slab's 64 (Cu₆₄), in a periodic cell of 10.07 by 10.07 Å at 90° (1.01 nm²) that is 25 Å high.", "dft": "Plane-wave PAW DFT, with a cutoff of 570 eV (around which the plane waves fade out), a 4×4 mesh of k-points shifted from Γ by 0.5 and 0.5 of a step, Gaussian smearing of 0.2 eV and a dipole correction. Each gas is one molecule in a box, at the same cutoff. Structures were converged on r²SCAN+rVV10's own forces, to 0.03 eV/Å unless a doubt says otherwise, by our optimiser, in which a learned potential only chooses the next point. Each energy is then a single point with a search for lower electronic states, magnetic ones included. The values in rev-vdW-DF2 and RPBE are such single points on r²SCAN+rVV10's structures, and not those methods' own minima or saddles. RPBE has no dispersion term, so can put a state that dispersion binds, as it does a large adsorbed molecule, far too high.", "search": "Paths were searched with the potential PET-MAD (PET-MAD-S 1.6, learned from r²SCAN without spin), with D3(BJ) added. From 1 choice of reacting atoms it relaxed 80 poses with the bonds half made, tried to climb from 16 of them to saddles, and drove the bonds from 10 other starts, and found 10 paths, repeats included. One of the lowest paths was then tried in DFT. A lower path, or another reaction altogether, may exist. Any barrier between the gas and the path's start wasn't searched for in DFT. Beside those counts, a second search from 37 new starts, with another learned potential, offered DFT no further path. The lowest product was sought from poses of the whole gas, and then by 408 relaxations in another learned potential, with the fragments set down at random sites or as in like cases' products. DFT relaxed 2 of the forms that those searches gave. The times that are listed leave out those searches' runs on the potentials.", "zero_point_terms": "They are harmonic, from the vibrations of 4 atoms at and around the reacting bonds, with all the others held."}, "known_errors": ["This sort of step hasn't been checked against measurements. Where 17 saddles from the same search were set against experiments, mostly for small molecules on silicon and metals, r²SCAN+rVV10's energy from the gas was off by 0.38 eV on average (70% of their mean size), and too low in 16. In a related check of 14 measured bonds of H, O, Cl and I atoms to metals, r²SCAN+rVV10 overbound by a mean 12% (28% in the four with a halogen), where RPBE erred by 5%.", "In a random 44 steps with a whole barrier, a harder search from another seed moved that by a mean 0.04 eV (3%), and lowered no highest saddle by over 0.05 eV, but in two it found only a barrier 0.3 or 0.5 eV (5 or 48%) higher. Of eight with a partial or stray path, it lowered one by 1.05 eV (75% of those barriers' mean). Of 11 with no barrier, it gave a saddle in one. ", "Energies are electronic ones, extrapolated to no smearing, with no zero-point, thermal or entropy terms and no spin–orbit coupling. They hold for this slab and coverage, and the slab's size wasn't varied for this case."], "reacting_bonds": {"mechanism_searched": "One Xe–F bond parts. The halves were drawn towards open atoms of the surface, but are free to end anywhere, or to part further.", "site_and_mechanism": "with only F drawn to Cu", "bonds_to_break": ["F66–Xe65"], "pairs_that_the_search_drew_together": ["Cu49–F66"]}, "outcome": "No barrier was found along this path. DFT followed it downhill to the reacted state. It starts 0.23 eV below the reactants apart, with the gas's nearest atom 3.2 Å from one of the surface's.", "values": [{"quantity": "barrier from the path's start to its end", "definition": "No saddle was found, in r²SCAN+rVV10. The other methods didn't test that.", "eV": {"r²SCAN+rVV10": 0.0}}, {"quantity": "reaction energy", "definition": "The energy of the path's end less that of the reactants apart. It's negative where the step releases energy. The product is the minimum in which this path ends, and may not be the lowest.", "eV": {"r²SCAN+rVV10": -2.58, "rev-vdW-DF2": -2.07, "RPBE": -1.44}, "agreement": "The slab's 2 methods with dispersion agree on the sign, and span 0.51 eV, or 20% of r²SCAN+rVV10's value. RPBE, without dispersion, has the same sign as r²SCAN+rVV10.", "zero_point_term_to_add_eV": {"r²SCAN+rVV10": -0.01}}], "notes": ["A separate search over sites and conformers found no product of this equation alone that lies more than 0.05 eV below this path's."], "states": {"about": "All of these are r²SCAN+rVV10's, unless a key names another method. An atom's number is its place in the cell, and a bonded neighbour is any atom within about 1.3 times the sum of the covalent radii, which at a saddle can be a mere contact. Energies count from the surface before the step, with any arriving gas far away. Where a molecule has no bound empty level, its LUMO is a state of its box. A d band's centre is taken from 10 eV below the Fermi level to 5 eV above. The dipole is the whole cell's, and is positive where its positive end is on top.", "in_order": [{"state": "the surface before the step", "is": "a minimum", "bonded_neighbours_Å": {"Cu49": "8 Cu at 2.49 to 2.52"}, "bader_charges_e": {"Cu49": -0.02}, "work_function_eV": 4.66, "d_band_centres_from_the_fermi_level_eV": {"Cu49": -2.52}, "dipole_e_Å": 0.01}, {"state": "the arriving gas", "is": "a molecule of XeF₂", "lengths_Å": {"F66–Xe65": 1.99}, "bonded_neighbours_Å": {"Xe65": "F66 1.99, F67 1.99", "F66": "Xe65 1.99"}, "bader_charges_e": {"Xe65": 1.21, "F66": -0.6}, "homo_lumo_gap_eV": {"r²SCAN+rVV10": 4.71}}, {"state": "the path's start", "is": "no minimum, but the point from which DFT's free relaxation began, as the potential's search placed it", "energy_eV": -0.23, "lengths_Å": {"F66–Xe65": 2.01, "Cu49–F66": 3.18}}, {"state": "the path's end", "is": "a minimum", "energy_eV": -2.58, "lengths_Å": {"F66–Xe65": 3.34, "Cu49–F66": 1.94}, "bonded_neighbours_Å": {"Cu49": "F66 1.94, 8 Cu at 2.47 to 2.67", "Xe65": "F67 2.24, Cu50 2.76, Cu62 2.78", "F66": "Cu61 1.94, Cu49 1.94"}, "bader_charges_e": {"Cu49": 0.26, "Xe65": 0.35, "F66": -0.72, "sum over the atoms from the gas": -1.0}, "work_function_eV": 6.6, "dipole_e_Å": -1.1, "other_bonds_since_the_reactants": "Cu50–Xe65, Cu61–F66 and Cu62–Xe65 formed"}]}, "structures": {"about": "Positions in Å of the reacting groups and the atoms that hold them, with the vacuum along +z. The minima and saddles are r²SCAN+rVV10's. The slab is periodic in its plane, so two bonded atoms may be printed a cell apart.", "the path's start": "Cu49 5.04 5.04 11.36; Cu50 5.03 7.56 11.33; Cu61 2.52 5.04 11.33; Cu62 2.52 7.55 11.32; Xe65 4.60 6.68 16.00; F66 4.94 5.34 14.53; F67 4.26 7.98 17.47", "the path's end": "Cu49 5.11 5.02 11.40; Cu50 5.05 7.59 11.36; Cu61 2.44 5.02 11.40; Cu62 2.51 7.59 11.35; Xe65 3.79 8.01 13.78; F66 3.78 4.82 12.80; F67 3.75 8.18 16.02"}, "run_times": ["search for the step's paths with the learned potential PET-MAD and D3(BJ) (67 atoms): 424 s on 16 vCPUs (Intel Xeon).", "starts for a second search with the learned potential PET-MAD and D3(BJ) (67 atoms): 264 s on 8 vCPUs (AMD EPYC).", "searches for saddles and their ends with a learned potential, and not DFT (67 atoms): 21 s on one shared H100.", "r²SCAN+rVV10 relaxation, with the learned potential PET-MAD choosing the steps, 3 runs (64 to 67 atoms): 96 to 2,127 s each on 16 vCPUs (AMD EPYC, AMD EPYC 9755, Intel Xeon 6975P-C).", "r²SCAN+rVV10 single point, with a search for lower electronic states, 5 runs (64 to 67 atoms): 598 to 1,858 s each on 16 vCPUs (AMD EPYC, Intel Xeon, Intel Xeon 6975P-C).", "r²SCAN+rVV10 relaxation of a molecule in the DFT code, with the learned potential PET-MAD choosing the steps (3 atoms): 23 s on 8 vCPUs (AMD EPYC).", "r²SCAN+rVV10 single point of a molecule in the DFT code, with a search for lower electronic states (3 atoms): 21 s on 8 vCPUs (AMD EPYC).", "r²SCAN+rVV10 search for saddles and their ends in the DFT code, with the learned potential PET-MAD choosing the steps (67 atoms): 1,841 s on 16 vCPUs (Intel Xeon).", "rev-vdW-DF2 single point of a molecule in the DFT code, with a search for lower electronic states (3 atoms): 26 s on 8 vCPUs (Intel Xeon).", "RPBE single point of a molecule in the DFT code, with a search for lower electronic states (3 atoms): 15 s on 8 vCPUs (Intel Xeon).", "rev-vdW-DF2 single point, with a search for lower electronic states, 2 runs (64 to 67 atoms): 481 to 1,095 s each on 16 vCPUs (AMD EPYC, Intel Xeon).", "RPBE single point, with a search for lower electronic states, 2 runs (64 to 67 atoms): 412 to 876 s each on 16 vCPUs (AMD EPYC, Intel Xeon).", "r²SCAN+rVV10 force constants by finite differences in the DFT code, 2 runs (64 to 67 atoms): 486 to 5,092 s each on 16 vCPUs (AMD EPYC 9755, Intel Xeon).", "r²SCAN+rVV10 force constants by finite differences in the DFT code (3 atoms): 111 s on 8 vCPUs (Intel Xeon)."]}